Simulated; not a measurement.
{"formula": "Tl(NO3)3·3H2O", "space_group": "R-3", "property": "band gap", "method": {"name": "HSE06, without phonons or spin–orbit coupling, but for the values that name the coupling", "program": "dft", "known_error": "In our tests on crystals of molecules or rare-gas atoms, HSE06's gap was 2 to 4.6 eV narrower than our G₀W₀'s and 3.8 narrower than one measured band gap, though 0.3 above one edge of absorption."}, "notes": ["The change that spin–orbit coupling makes to the gap is from HSE06 made self-consistent with it.", "Coordinates of k are in the reciprocal axes of the conventional cell."], "values": {"band_gap_eV": 4.16, "gap_type": "direct", "valence_top_at": "Γ", "conduction_bottom_at": "Γ", "least_direct_gap_eV": 4.16, "band_gap_with_spin_orbit_eV": 4.17, "least_direct_gap_with_spin_orbit_eV": 4.17}, "structure": {"cell": {"a": 11.73, "c": 10.549}, "sites": [["Tl", "6c", 0, 0, 0.2418], ["N", "18f", 0.0097, 0.2257, 0.1246], ["H", "18f", 0.0469, 0.2394, 0.6543], ["H", "18f", 0.063, 0.8623, 0.5778], ["O", "18f", 0.0036, 0.3133, 0.0651], ["O", "18f", 0.0496, 0.1651, 0.6134], ["O", "18f", 0.0778, 0.895, 0.8931], ["O", "18f", 0.0818, 0.5146, 0.8683]], "relaxed_in": "r²SCAN+rVV10", "starting_structure": "a measured one from the Crystallography Open Database"}, "ground_state": {"method": "r²SCAN+rVV10", "program": "dft", "energy_above_hull_meV_per_atom": 0, "band_gap_eV": 2.88, "band_gap_with_spin_orbit_eV": 2.9, "magnetic_order": "none"}, "notes_on_the_results": {"notes": ["The valence bands are as high at the zone-boundary point k = (0.5, 0, 0.5), to within 0.01 eV."]}, "run_times": {"this_property": ["HSE06 single point with band energies, 2 runs (44 atoms, 3×3×3 k-mesh): 46 s (bands at 3 k-points) and 53 s (bands at 1 k-point) on 16 vCPUs (Intel Xeon).", "HSE06+SOC single point with band energies (44 atoms, 3×3×3 k-mesh, bands at 1 k-point): 4.2 min on 32 vCPUs (Intel Xeon).", "Together these used 2.7 vCPU-hours."]}}